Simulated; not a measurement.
{"material": "amorphous Hf₃₀Zr₂₅Ti₂₃Al₂₂ oxide", "nominal_atomic_percent": {"Al": 7.61, "Hf": 10.38, "O": 65.4, "Ti": 7.96, "Zr": 8.65}, "how_its_cells_were_made": "The learned potential PET-MAD-S 1.6 cooled 6 melts of about 100 atoms (starting temperature 4000 to 4500 K) at 88 to 99 K/ps, with its pressure corrected to DFT's, to 45% of their starting temperature, and then to 300 K in a few ps. VASP, in r²SCAN+rVV10 without spin, then relaxed each glass's atoms and volume at 0 K. Springs kept the hot anions from pairing. So fast a quench leaves more disorder than a real glass has, and the composition may really crystallise or unmix.", "cell": "Number 3 of 5. One cell's values scatter about the glass's.", "atoms_in_the_cell": {"Al": 8, "Hf": 10, "O": 66, "Ti": 8, "Zr": 9}, "structure": {"method": "A learned potential's quench, last relaxed in r²SCAN+rVV10 by our DFT code.", "cubic_cell_side_angstrom": 10.53, "positions_angstrom": {"Al": [[2.44, 3.23, 1.7], [7.92, 10.07, 0.49], [2.4, 5.3, 6.28], [2.85, 9.53, 8.67], [0.53, 2.79, 7.19], [1.88, 1.77, 10.03], [7.56, 1.65, 8.81], [4.84, 8.06, 6.71]], "Hf": [[8.42, 4.49, 7.16], [5.28, 4.71, 6.55], [9.48, 8.83, 3.35], [6.3, 3.25, 1.84], [5.01, 0.82, 6.62], [9.98, 3.45, 10.37], [3.83, 4.44, 9.75], [2.09, 10.02, 1.56], [7.49, 6.48, 4.86], [0.14, 7.57, 6.62]], "O": [[6.46, 9.11, 0.78], [8.37, 8.3, 5.03], [7.72, 6.71, 0.36], [5.33, 1.38, 1.78], [0.46, 1.01, 6.63], [9.05, 6.27, 6.42], [1.7, 8.25, 0.65], [1.64, 10.51, 9.88], [0.47, 10.31, 2.65], [10.45, 7.21, 2.38], [6.84, 8.17, 8.81], [7.55, 2.12, 2.93], [1.78, 3.59, 6.08], [1.61, 6.39, 7.47], [3.6, 4.91, 7.76], [6.21, 9.66, 3.49], [4.06, 9.83, 10.25], [10.42, 5.6, 0.37], [7.1, 4.57, 5.59], [7.24, 1.03, 10.43], [2.39, 5.91, 10.19], [9.78, 3.48, 6.13], [8.51, 3.12, 8.88], [1.32, 9.05, 7.81], [8.51, 0.65, 7.78], [3.52, 2.36, 9.54], [8.07, 4.08, 0.67], [2.04, 3.71, 3.31], [2.55, 1.47, 1.32], [2.22, 1.08, 4.54], [6.88, 1.12, 5.4], [9.24, 0.05, 4.51], [3.47, 0.2, 7.56], [0.18, 4.35, 8.43], [0.03, 2.11, 4.12], [5.63, 7.0, 3.93], [6.57, 5.15, 2.42], [9.11, 9.34, 9.95], [3.77, 5.08, 5.07], [6.45, 4.17, 8.06], [4.53, 0.98, 4.54], [0.54, 1.99, 8.83], [5.91, 6.67, 6.46], [9.93, 1.63, 0.64], [2.58, 6.46, 2.77], [9.03, 5.43, 3.95], [9.98, 3.81, 2.28], [5.91, 9.47, 6.46], [4.86, 7.25, 1.49], [3.42, 7.87, 5.6], [4.92, 3.46, 3.43], [5.89, 1.34, 8.37], [1.51, 3.43, 0.21], [2.9, 9.07, 3.09], [9.45, 9.08, 7.16], [5.34, 5.84, 9.8], [8.24, 5.71, 8.78], [10.21, 7.25, 8.74], [3.8, 4.33, 1.32], [5.72, 3.36, 10.4], [8.56, 10.12, 2.09], [4.56, 2.81, 6.31], [1.17, 6.09, 5.07], [4.05, 8.15, 8.34], [0.68, 8.77, 4.86], [7.9, 7.46, 2.8]], "Ti": [[0.66, 0.44, 4.94], [8.41, 7.55, 9.42], [0.85, 5.91, 9.08], [1.4, 6.67, 1.32], [6.17, 8.14, 2.48], [2.29, 7.8, 4.25], [6.95, 4.86, 9.78], [6.09, 0.9, 3.67]], "Zr": [[8.81, 5.67, 1.92], [9.46, 1.49, 2.58], [5.24, 7.96, 10.06], [5.03, 1.13, 10.3], [3.36, 2.76, 4.67], [4.5, 5.54, 3.01], [10.43, 10.36, 8.48], [7.94, 10.04, 6.11], [0.15, 4.17, 4.29]]}}, "density": {"method": "The volume that VASP's r²SCAN+rVV10 gave after the learned potential's quench.", "known_error": "It was 4% from the measured density (root mean square) in 45 oxide glasses and dense films.", "g_per_cm3": 6.06}, "thermal_conductivity": {"method": "Calculated by the harmonic theory of Allen and Feldman, in r²SCAN+rVV10 without spin, by our plane-wave PAW DFT code. That relaxed the cell's atoms again at its volume, to 0.003 eV/Å, and found its force constants by perturbation theory, at 500 eV and Γ. They were interpolated to 4×4×4 wavevectors, with the long-ranged forces of the Born charges. A mode's diffusivity sums its couplings to the others by the heat flux, and we gave that sum's delta function a Gaussian's standard deviation of 1.2 meV, which is four spacings of the lower half of the modes. The modes have Bose–Einstein statistics, and the structure is frozen at every temperature. Anharmonicity, the long free paths of sound waves, any electrons' heat and a film's interfaces are left out.", "known_error": "It usually reads low, and it failed its check on films. For about 55 bulk oxide glasses at room temperature, it gave a median 0.8 of the measured value, and 0.65 to 1.1 for eight in ten. About a quarter of those were measured as diffusivities, which we multiplied by our own heat capacities. For 19 oxide and nitride films the median was 0.8 too, but that range was 0.5 to 1.6, and it predicted the changes between one laboratory's films no better than assuming none. In–Zn and In–Ga–Zn oxides read 0.45 to 0.75, and no oxide of Hf or Zr could be checked. Other temperatures are nearly unchecked, and the cold values can be much lower still, as Si₃N₄'s was at 100 K.", "at_300_k_w_per_m_k": 0.964, "along_x_y_and_z_at_300_k_w_per_m_k": [0.947, 0.988, 0.958], "by_temperature_w_per_m_k": {"100 K": 0.418, "150 K": 0.615, "200 K": 0.768, "250 K": 0.881, "300 K": 0.964, "400 K": 1.07, "500 K": 1.13, "600 K": 1.17}}, "dielectric_response": {"method": "Perturbation theory in r²SCAN+rVV10 by our DFT code, on a shifted 2×2×2 mesh, with the ions' part from the harmonic modes at Γ. One soft mode can dominate that part in a cell.", "known_error": "These weren't themselves checked against measurements. In 356 oxide cells both constants were a median 2% above those of a method in VASP, whose static constant erred by about 25% against measured oxides. That one was 1.6 to 1.8 times too high for five of nine films with much La or Zr, and only 0.4 to 0.6 of the four highest measured constants, those of Nb₂O₅, SrTa₂O₆, LaLuO₃ and a bismuth borate.", "electronic_dielectric_constant": 4.45, "static_dielectric_constant": 18.4, "mean_born_charges_e": {"Al": 3.13, "Hf": 5.01, "O": -2.4, "Ti": 4.61, "Zr": 5.17}}, "notes_on_the_results": {"remarks": ["One melt gave no relaxation. The relaxation stalled."]}, "run_times": ["r²SCAN+rVV10 relaxation, perturbation theory with a field and Allen–Feldman sums in our DFT code (101 atoms): 644 s on 16 vCPUs (AMD EPYC)."]}